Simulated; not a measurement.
{"formula": "Sc3Ag2Al7", "space_group": "R-3m", "property": "optical response and colour of a metal", "method": {"name": "r²SCAN", "program": "dft", "known_error": "In our tests on 21 metals, its reflectance near 633 nm missed the measured one by 4 percentage points in the median, but by 19 to 28 in copper, TiN and AuAl₂, and in an earlier test by 38 in VN."}, "notes": ["The spectrum is that of independent particles, without local fields or spin–orbit coupling. The free electrons' damping isn't calculated, but taken as 0.1 eV. The transitions between bands are smeared by 0.1 eV, and their lifetimes, which would smooth peaks and dips, are left out.", "A reflectance is a flat surface's at normal incidence, and the colour is that of its mirror reflection in daylight. They and ε are means over polarisations. The film is free-standing and has that mean ε, and the sunlight is AM1.5G. The sphere is far smaller than the wavelength, and a value for a range is a mean over photon energy.", "The lowest plasmon is taken as the first energy at which ε₁ rises through zero with an ε₂ under 2, or under 5 if that zero is sharp. The strongest peak of energy loss can lie far higher. Over 8 eV ε₁ often grazes zero, so the plasmon can be many eV wide, and another zero could have counted. Its energy hasn't been tested against measurement."], "structure": {"cell": {"a": 5.368, "c": 25.717}, "sites": [["Sc", "3a", 0, 0, 0], ["Sc", "6c", 0, 0, 0.1436], ["Ag", "6c", 0, 0, 0.3351], ["Al", "3b", 0, 0, 0.5], ["Al", "18h", 0.1631, 0.8369, 0.2483]], "relaxed_in": "r²SCAN", "starting_structure": "a calculated one from the Alexandria database"}, "values": {"unscreened_plasma_energy_of_free_electrons_eV": 3.58, "least_unscreened_plasma_energy_over_polarisations_eV": 3.41, "polarisation_of_plasmon_and_onset": "none, as they are those of the mean ε", "lowest_plasmon_eV": 14.57, "interband_onset_eV": null, "reflectance_percent": {"450 nm": 58, "550 nm": 58, "633 nm": 58, "650 nm": 58}, "permittivity_at_633_nm": {"ε1": 2.5, "ε2": 28}, "interband_ε2": {"0.5 eV": 43, "0.75 eV": 23, "1 eV": 28, "1.25 eV": 32, "1.5 eV": 30, "2 eV": 28, "3 eV": 17, "5 eV": 8.6}, "colour_CIELAB": {"L*": 81, "a*": 0, "b*": 1, "C*": 1}, "sunlight_absorbed_by_an_opaque_piece_percent": 42, "daylight_through_a_10_nm_film_percent": 17, "width_of_hyperbolic_range_eV": 0.0, "absorption_of_a_small_sphere_in_water_um2_per_um3": {"400 to 700 nm": 12, "700 to 1350 nm": 4.0}, "mean_interband_ε2_from_800_to_2500_nm": 29}, "ground_state": {"method": "r²SCAN", "program": "dft", "energy_above_hull_meV_per_atom": 25, "magnetic_order": "none"}, "notes_on_the_results": {"notes": ["The free electrons' plasma energy is 3.58 eV (3.7 across c and 3.4 along c). The mean ε₁ first rises through zero at 0.78 eV, but with an ε₂ of 25 that is too damped to count as a plasmon. The lowest zero that is sharp, or has little loss, is the plasmon at 14.57 eV.", "Up to 8 eV, the mean ε₂ of the transitions between bands has a local peak of 32 at 1.3 eV. It is already over 1 at 0.3 eV, the lowest energy that is looked at, so no onset is given. A clear window, in which it stays under 1 just above the plasmon, is looked for only where the plasmon lies under 5 eV.", "At 633 nm, by axis, ε is 3.9 + 29i across c and −0.38 + 27i along c.", "The absorption of a small sphere of it in water has no strong, clear peak between 0.5 and 5 eV, but rises to 54 μm² per μm³ by 5 eV. The sphere's plasmon needs ε₁ near −3.5 and a small ε₂.", "From 2.11 eV to 2.25 eV, ε₁ is negative for one polarisation and positive for another, and that is the widest of several such stretches. But to count as hyperbolic it has to be larger in size than ε₂ in both, and no such range is 0.05 eV wide. Within that stretch it comes nearest at 2.16 eV, where ε is −1.1 + 27i across c and 0.61 + 25i along c."]}, "run_times": {"this_property": ["r²SCAN single point with independent-particle optics (12 atoms, 256 k-points, 125 bands, k·p interpolation between the k-points): 67 s on 4 vCPUs (AMD EPYC)."]}}